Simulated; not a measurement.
{"formula": "C11H10N2", "space_group": "P-1", "property": "relaxed structure and formation energy", "method": {"name": "r²SCAN+rVV10", "program": "dft", "known_error": "On molecular and organic crystals with hydrogen in our tests, none with a Hubbard U, it put 14 formation energies 0.1 eV per atom below their measured enthalpies, and made volumes 5% too small, on average. Its competing phases and elements may have used any of our builds. Put on one zero, their energies agreed within 0.13 meV per atom in nine of ten, but about one magnetic run in fifty ended in another state."}, "notes": ["The hull is built from a list of measured and predicted phases of these elements, in the same method. Most of those were relaxed by a learned potential and then loosely by DFT, which in a few left the potential's cell as it was.", "The formation energy leaves out zero-point energy, which matters with so much hydrogen.", "The cohesive energy is relative to free atoms, and not to free molecules.", "An organic compound can lie far above the hull and still keep, since its bonds change only over high barriers.", "The groups are judged by their atoms' distances, and leave out bonds to metals.", "A label such as C1 counts that element's sites, in the structure's order.", "The formation energy is relative to graphite, H₂ molecules and N₂ molecules.", "Our list of phases has no other structure of this formula, so none was compared.", "In a crystal of molecules, the gap in r²SCAN+rVV10 was typically 35 to 45% narrower than by G₀W₀ in our tests."], "values": {"formation_energy_eV_per_atom": 0.077, "energy_above_hull_meV_per_atom": 260, "cohesive_energy_eV_per_atom": 5.04, "band_gap_eV": 3.61, "gap_is_direct": true, "least_direct_gap_eV": 3.61, "density_g_per_cm3": 1.33, "volume_Å3_per_atom": 9.24, "magnetic_order": "none", "covalent_groups_of_non_metals_per_formula_unit": {"C11H10N2": 1}, "dimensions_of_bonding": 0, "is_polar": false, "nearest_neighbours_Å": {"C–H": 1.07, "C–C": 1.2, "C–N": 1.3}, "neighbours": {"C1": "1 H at 1.07 Å and 1 C at 1.20 Å", "C2": "1 H at 1.08 Å and 2 N at 1.30 and 1.39 Å (N–C–N 113°)", "C3": "1 C at 1.20 Å and 1 N at 1.34 Å (C–C–N 178°)", "C4 and C5": "2 C at 1.38 to 1.40 Å and 1 N at 1.39 to 1.40 Å", "C6 and C7": "1 H at 1.08 to 1.09 Å and 2 C at 1.38 to 1.39 Å (C–C–C 117 to 119°)", "C8 and C9": "3 C at 1.39 to 1.50 Å", "C10 and C11": "3 H at 1.09 to 1.10 Å and 1 C at 1.50 Å", "H1, H2, H3, H4, H5, H6, H7, H8, H9 and H10": "1 C at 1.07 to 1.10 Å", "N1": "3 C (1 at 1.34, 1 at 1.39 and 1 at 1.40 Å)", "N2": "2 C at 1.30 and 1.39 Å (106° apart)"}, "lowest_mixture_of_other_formulas": [{"formula": "C", "share_of_atoms": 0.435}, {"formula": "NH3", "space_group": "P2_13", "share_of_atoms": 0.348, "formation_energy_eV_per_atom": -0.365, "structure_is_from": "the Materials Project"}, {"formula": "CH4", "space_group": "I-43m", "share_of_atoms": 0.217, "formation_energy_eV_per_atom": -0.258, "structure_is_from": "the Materials Project"}], "energy_above_that_mixture_meV_per_atom": 260}, "measured": ["Measured at 150 K: a = 7.591 Å, b = 7.820 Å, c = 8.966 Å, α = 98.33°, β = 101.30° and γ = 116.28° (Journal of Organic Chemistry, 2010; COD 4025203). The relaxed volume is 5.8% smaller. In the measured cell, the relaxed fractional coordinates put every atom but H within 0.17 Å of its measured place, and every H within 0.31 Å. A measured place of H is often rough, above all where it was found with X-rays, which hardly see H and put it too near the atom that it is bonded to. One C atom's nearest C in the measured crystal lies at 1.18 Å, and in the relaxed one those two lie 1.20 Å apart. Either the calculation or the measurement may be at fault, since published coordinates are often much less sure than the cell.", "Measured: volume 9.81 Å³/atom (150 K, diffraction)."], "structure": {"cell": {"a": 7.427, "b": 7.751, "c": 8.715, "alpha": 98.84, "beta": 98.48, "gamma": 117.64}, "sites": [["C", "2i", 0.0055, 0.0802, 0.2771], ["C", "2i", 0.0298, 0.3736, 0.6518], ["C", "2i", 0.0376, 0.0929, 0.7405], ["C", "2i", 0.1889, 0.4345, 0.9076], ["C", "2i", 0.1903, 0.605, 0.872], ["C", "2i", 0.2771, 0.4328, 0.0582], ["C", "2i", 0.2803, 0.7817, 0.9933], ["C", "2i", 0.3675, 0.6099, 0.1791], ["C", "2i", 0.3674, 0.784, 0.1466], ["C", "2i", 0.4611, 0.6144, 0.3455], ["C", "2i", 0.4608, 0.9723, 0.279], ["H", "2i", 0.0264, 0.2288, 0.2924], ["H", "2i", 0.0542, 0.711, 0.4706], ["H", "2i", 0.2761, 0.2989, 0.0816], ["H", "2i", 0.2812, 0.9152, 0.9692], ["H", "2i", 0.3719, -0.0299, 0.6715], ["H", "2i", 0.3646, 0.6223, 0.4273], ["H", "2i", 0.3823, 0.2543, 0.6036], ["H", "2i", 0.3851, 0.9452, 0.3781], ["H", "2i", 0.4444, 0.0903, 0.2361], ["H", "2i", 0.4725, 0.4792, 0.3462], ["N", "2i", 0.0836, 0.2849, 0.7636], ["N", "2i", 0.0909, 0.5621, 0.7116]], "relaxed_in": "r²SCAN+rVV10", "before_relaxation": {"source": "a measured one from the Crystallography Open Database", "space_group": "P-1", "cell": {"a": 7.591, "b": 7.82, "c": 8.966, "alpha": 98.33, "beta": 101.3, "gamma": 116.28}, "sites": [["C", "2i", 0.0145, 0.0729, 0.2834], ["C", "2i", 0.0161, 0.3775, 0.6524], ["C", "2i", 0.0232, 0.0932, 0.7349], ["C", "2i", 0.1794, 0.4304, 0.9038], ["C", "2i", 0.1837, 0.6023, 0.8719], ["C", "2i", 0.2723, 0.4269, 0.0524], ["C", "2i", 0.2795, 0.7747, 0.9928], ["C", "2i", 0.3676, 0.5985, 0.1719], ["C", "2i", 0.3711, 0.7752, 0.1432], ["C", "2i", 0.4682, 0.6, 0.3354], ["C", "2i", 0.4727, 0.9609, 0.2749], ["H", "2i", 0.0449, 0.2069, 0.2981], ["H", "2i", 0.0597, 0.6893, 0.455], ["H", "2i", 0.27, 0.3095, 0.0708], ["H", "2i", 0.2824, 0.8919, 0.9729], ["H", "2i", 0.3826, 0.0015, 0.6805], ["H", "2i", 0.3902, 0.6156, 0.4065], ["H", "2i", 0.3907, 0.2897, 0.6262], ["H", "2i", 0.4033, 0.938, 0.3572], ["H", "2i", 0.4638, 0.0674, 0.2342], ["H", "2i", 0.4704, 0.4752, 0.332], ["N", "2i", 0.0705, 0.2866, 0.7615], ["N", "2i", 0.0801, 0.5635, 0.7132]]}}, "notes_on_the_results": {"notes": ["DFT reaches this structure both by itself and after a learned potential has taken the relaxation's first steps. No distortion of lower symmetry was looked for, except any that an order of spins or orbitals brings, so the crystal may be unstable against one.", "Its volume ends 6% smaller than in the measured structure from which it began. The calculation leaves out thermal and zero-point expansion.", "The strongest bonds, judged by their lengths, form separate C₁₁H₁₀N₂ groups, and the shortest contact between those is H–N at 2.17 Å. Between atoms other than H it is C–N at 3.16 Å.", "No moments survive from a start with parallel spins.", "The band gap is direct, at a point near k = (−0.24, 0.11, 0.46). Here k is in the reciprocal axes of the conventional cell."]}, "run_times": {"relaxation_and_ground_state": ["The learned potential PET-MAD, first guess at the structure, which DFT may not use (46 atoms): 20 s on 4 vCPUs (Intel Xeon).", "r²SCAN+rVV10 single point, 2 runs (46 atoms, 3×3×3 k-mesh, spin-polarised): 11 to 14 s each on 16 vCPUs (AMD EPYC).", "r²SCAN+rVV10 relaxation, 5 runs (46 atoms): from 4 s (3×3×3 k-mesh, 2 steps) to 30 s (3×3×3 k-mesh, 16 steps) on 16 vCPUs (AMD EPYC), summing to 80 s.", "r²SCAN+rVV10 single point with band energies, 3 runs (46 atoms, 3×3×3 k-mesh): from 9 s (bands at 27 k-points) to 16 s (bands at 76 k-points) on 16 vCPUs (AMD EPYC), summing to 38 s.", "Together these used 39 vCPU-minutes."]}}